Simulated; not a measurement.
{"formula": "Rb3GdI6", "space_group": "C2", "property": "Mössbauer parameters", "of": {"nucleus": "155Gd"}, "method": {"name": "r²SCAN+rVV10", "program": "dft", "known_error": "In our tests its isomer shifts missed 17 measured ones by 0.02 mm/s on average, of a range of 0.7."}, "notes": ["The parameters are for atoms at rest. Velocities are for the γ ray of 86.5 keV. The coupling is eQVzz, for the ground level's tabulated quadrupole moment Q of +1270 mb (Stone, IAEA, INDC(NDS)-0833, 2021).", "The isomer shift is against a source in SmPd₃, from the density at the nucleus by a straight line that is fitted to the measured shifts of 17 sites. Thirteen of those sites are in closely related silicides, and none is in an oxide. In our tests on three metals, Vzz was 0.4 to 1.6 times the measured one.", "Spin–orbit coupling is left out, which can move the gradients at and beside Gd and I. In our tests it moved some heavy elements' by next to nothing, and Bi's in Bi₂Se₃ by over half.", "The gradients are those of the magnetic state, whose order, uneven filling of the orbitals or slight distortion can give a site a gradient or an asymmetry that the structure's symmetry forbids.", "Where the asymmetry is near 1, the signs and Vzz's axis say little.", "The remaining notes are on the crystal's structure and ground state.", "The gap of a halide in r²SCAN+rVV10 is typically 25 to 35% too narrow, by our tests.", "With spin–orbit coupling a gap in r²SCAN+rVV10 is usually too narrow, so it needn't be nearer the real one than the gap without.", "r²SCAN+rVV10 can choose the wrong magnetic order, or give one to a crystal that really has none."], "caution": "The crystal's structure or ground state is in some doubt; see the notes after the results.", "values": {"sites": {"Gd": {"isomer_shift_mm_per_s": 0.54, "quadrupole_coupling_mm_per_s": 0.68, "Vzz_1e21_V_per_m2": 1.54, "asymmetry": 0.99}}}, "structure": {"cell": {"a": 8.863, "b": 14.836, "c": 8.378, "beta": 111.33}, "sites": [["Rb", "2a", 0, 0, 0], ["Rb", "2a", 0, 0.324, 0], ["Rb", "2b", 0, 0.8481, 0.5], ["Gd", "2a", 0, 0.6598, 0], ["I", "4c", 0.1973, 0.6596, 0.7657], ["I", "4c", 0.2243, 0.8049, 0.2272], ["I", "4c", 0.2244, 0.5163, 0.2326]], "relaxed_in": "r²SCAN+rVV10", "starting_structure": "a calculated one, made by putting other elements into a structure from the Materials Project or the Crystallography Open Database and relaxing it with the learned potential PET-OMat"}, "ground_state": {"method": "r²SCAN+rVV10", "program": "dft", "energy_above_hull_meV_per_atom": 56, "magnetic_order": "ferromagnetic", "kind_of_order_is_decided_in_this_method": false}, "notes_on_the_results": {"notes": ["At Gd the asymmetry is so near 1 that the quadrupole coupling and Vzz have no sign.", "No hyperfine field is given, since in our tests at Eu and Gd its contact part was 3 to 8 times the whole measured field.", "The remaining notes are on the crystal's structure and ground state.", "Another structure of this formula, one from our own calculations in space group P-31c, lies 13 meV per atom below the crystal.", "The magnetic order is undecided, since the lowest states are too close to rank with confidence. The spins lie 8.4 Å or more apart and hardly couple, so they would be paramagnetic at all but the lowest temperatures."]}, "run_times": {"this_property": ["r²SCAN+rVV10 single point with electric field gradients (10 atoms, 96 k-points, spin-polarised): 2.1 min on 16 vCPUs (Intel Xeon)."]}}